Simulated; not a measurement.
{"title": "Diffusion of Au through HfN, by Hf vacancies", "series": ["Au in conducting nitrides, on a metal's site", "Guests in HfN, on the Hf site"], "method": "Plane-wave PAW DFT in our DFT code, in a neutral periodic cell of the ideal crystal, of fixed size, at 0 K, with no zero-point energy or spin–orbit coupling. The learned potential PET-OMat-S 1.0 proposed starting structures, and gives none of the values. r²SCAN relaxed them with quicker settings: a 2×2×2 k-mesh, a smearing of 0.2 eV, coarser grids, larger cores for a host's late metals, and plane waves that fade out around 390 eV. r²SCAN's energies are single points at those structures, on a 6×6×6 mesh (interpolated from a coarser one) with that cutoff at 510 eV and a search for lower electronic and magnetic states, and are extrapolated from a smearing of 0.1 eV to none. PBEsol, RPBE and optB86b-vdW gave single points on the coarse mesh, with spin only where r²SCAN has moments and with those structures stretched to each one's own lattice, and take r²SCAN's correction for the mesh.", "search": "The potential found 12 forms and tried 103 paths between them. r²SCAN then made 12 relaxations, screened the saddles that could matter by single points, and made 3 climbing-image elastic bands, from bent starts. No saddle's vibrations were calculated. The search allows one vacancy, within 5.8 Å of the guest, and at most one host atom on a wrong site, so it leaves out clusters of vacancies. This is diffusion through the perfect lattice, while in a real film grain boundaries are often much faster.", "definitions": "The migration barrier is the highest saddle of the lowest path found on which the guest can travel without end, over the defect's lowest form. The pair has to travel as a whole, so the vacancy must also get round the guest, or leave it and come back. A binding energy is positive where the two attract. The activation energies are the highest saddle over the lone guest on its site, with and without the cost of making the vacancy, and hold at low temperature while few guests are paired. But where a vacancy costs less than the binding energy, most guests on these sites are paired in equilibrium, so the one with equilibrium vacancies counts from the pair, and equals the migration barrier. Clusters aren't allowed for. A guest that prefers another sort of site has to pay that difference too. A removed host atom goes to a reservoir at either of two limits. Each is where the host meets that pure element (hexagonal close-packed Hf; N₂ gas) or, if that comes first, where the other element's vacancies cost nothing. Each method has its own limits, which are named as in r²SCAN. These are outer bounds, which ignore antisites, the host's other compounds and any that the guest would form. A relaxation volume is by how much the defect would swell a free crystal, and directions are on the conventional cell's three axes.", "known_errors": "Against measurements, the main method's activation energies with equilibrium vacancies, taken at a pure element's chemical potential or midway between the two and not at these records' narrower limits, were 51% off on average (2.25 eV, and at worst 101% too high, for Mo in MoSi₂) for 10 cases in TiC, ZrC, NbC, NiAl, MoSi₂, TiSi₂, CoSi₂ and TiN, and 9 were too high. That misses our mark for the values. The other functionals erred alike. The cell's size and the search's limits explain a part. The rest, which wasn't tested, is probably that real samples are off stoichiometry, and diffuse by clusters of defects or along boundaries. So diffusion in a real film may be many decades faster. The barrier wasn't checked apart from the other terms. In tests, a final mesh 1.6 times as dense moved 9 barriers by 0.01 eV on average (0.4% of their size, and 0.03 eV at most), and 21 vacancies' formation energies by 0.03 eV on average (1.4% of their size, and 0.13 eV at most). Cells of twice the size moved 14 barriers by 0.09 eV on average (3.0% of their size, and 0.39 eV at most), and 12 vacancies' formation energies by 0.07 eV on average (2.3% of their size, and 0.29 eV at most). VASP in our DFT code's place moved 7 barriers by 0.01 eV on average (0.3% of their size, and 0.02 eV at most), and 4 vacancies' formation energies by 0.01 eV on average (0.3% of their size, and 0.02 eV at most). The search can miss a lower path or form. Of 53 routes that a test searched again, twice as hard and with other potentials, 4 ended with a saddle or a resting form over 0.1 eV lower, and 2 with one that much higher, by up to 23% of the barrier. Binding energies are less sure in proportion. The denser mesh moved 7 of them by 0.03 eV on average (9% of their size, and 0.06 eV at most), and the larger cells moved 10 by 0.04 eV (10%, and 0.14 eV at most).", "host": {"name": "HfN", "structure": "rock salt", "space_group": "Fm-3m (225)", "r²SCAN lattice constants, Å": [4.526, 4.526, 4.526], "r²SCAN bulk modulus, GPa": 282, "supercell": "128 sites, at least 12.8 Å from their images", "formation energy, eV per atom": {"r²SCAN": -1.88, "PBEsol": -1.88, "RPBE": -1.46, "optB86b-vdW": -1.88}, "r²SCAN mean Bader charges, e": {"Hf": 2.02, "N": -2.02}, "r²SCAN chemical potentials, in eV from the pure elements'": {"Hf-rich (where N vacancies cost nothing)": {"Hf": -0.43, "N": -3.33}, "N-rich (where Hf vacancies cost nothing)": {"Hf": -1.31, "N": -2.44}}}, "values": {"migration barrier, eV": {"r²SCAN": 4.24, "PBEsol": 4.15, "RPBE": 3.92, "optB86b-vdW": 4.09}, "vacancy's formation energy, eV": {"against pure Hf": {"r²SCAN": 1.31, "PBEsol": 2.24, "RPBE": 1.14, "optB86b-vdW": 1.97}, "Hf-rich (where N vacancies cost nothing)": {"r²SCAN": 0.89, "PBEsol": 1.9, "RPBE": 0.77, "optB86b-vdW": 1.66}, "N-rich (where Hf vacancies cost nothing)": {"r²SCAN": 0.0, "PBEsol": 0.0, "RPBE": 0.0, "optB86b-vdW": 0.0}}, "activation energy with equilibrium vacancies, eV": {"Hf-rich (where N vacancies cost nothing)": {"r²SCAN": 4.24, "PBEsol": 5.13, "RPBE": 3.92, "optB86b-vdW": 4.84}, "N-rich (where Hf vacancies cost nothing)": {"r²SCAN": 4.24, "PBEsol": 4.15, "RPBE": 3.92, "optB86b-vdW": 4.09}}, "binding energy of the lowest pair, eV": {"r²SCAN": 1.03, "PBEsol": 0.92, "RPBE": 1.0, "optB86b-vdW": 0.9}, "activation energy at a fixed concentration of vacancies, eV": {"r²SCAN": 3.2, "PBEsol": 3.23, "RPBE": 2.92, "optB86b-vdW": 3.18}, "r²SCAN binding energy of a pair 5.54 Å apart, partly with the quicker settings, eV": -0.09, "the path's highest hop that moves the guest": {"in which": "an atom of Hf moves 3.19 Å and the guest moves 1.6 Å", "its top over the lowest pair, eV": {"r²SCAN": 4.24, "PBEsol": 4.15, "RPBE": 3.92, "optB86b-vdW": 4.09}}, "directions": "That barrier is for travel in all three dimensions.", "agreement": "r²SCAN, PBEsol, RPBE and optB86b-vdW put the migration barrier from 3.92 to 4.24 eV, a spread of 8% of r²SCAN's value."}, "rates": {"about": "Each is log₁₀ of a rate in s⁻¹, as ν exp(−E/kT) with that functional's energy. ν is 3 THz, the frequency in a sine-shaped well of the limiting hop's r²SCAN height, length and mass. That leaves out the entropy and the number of equivalent hops, which can add two or more decades, and an error of 0.1 eV is 0.75 decades at 400 °C.", "one pair's passages over the highest saddle": {"100 °C": {"r²SCAN": -44.7, "PBEsol": -43.5, "RPBE": -40.4, "optB86b-vdW": -42.7}, "400 °C": {"r²SCAN": -19.2, "PBEsol": -18.6, "RPBE": -16.9, "optB86b-vdW": -18.1}, "800 °C": {"r²SCAN": -7.4, "PBEsol": -7.0, "RPBE": -5.9, "optB86b-vdW": -6.7}}}, "the lowest form, in r²SCAN": {"form": "The guest lies off the sites, 1.6 Å from the nearest. Empty sites: Hf (1.6 Å from the guest), Hf (1.6 Å from the guest).", "guest's nearest atoms' distances, Å": {"N": [1.96, 1.96]}, "guest's Bader charge, e": 0.13, "guest's Bader volume, Å³": 18.9, "guest's moment, μB": 0.0, "relaxation volume, Å³": 5.7, "atoms around the guest (x y z from it, Å)": "N 0.00 -1.39 1.39; N 0.00 1.39 -1.39; Hf 2.27 1.12 -1.12; Hf -2.27 1.12 -1.12; Hf 2.27 -1.12 1.12; Hf -2.27 -1.12 1.12; N -2.39 -1.15 -1.15; N 2.39 -1.15 -1.15; N 2.39 1.15 1.15; N -2.39 1.15 1.15"}, "the highest saddle, in r²SCAN": {"on a hop in which": "an atom of Hf moves 3.19 Å and the guest moves 1.6 Å", "guest's nearest atoms' distances, Å": {"N": [2.18, 2.18, 2.36, 2.49, 2.77], "Hf": [2.75, 2.78]}, "guest's Bader charge, e": 0.01, "guest's Bader volume, Å³": 16.5, "guest's moment, μB": 0.0, "relaxation volume, Å³": 8.4, "atoms around the guest (x y z from it, Å)": "N -2.13 -0.44 -0.12; N 0.45 2.13 -0.12; N 0.39 -0.40 2.30; N 0.57 -0.46 -2.38; Hf 1.66 -2.02 -0.86; N 2.74 -0.34 -0.18; Hf -1.96 1.97 -0.12; N 0.16 -2.88 0.10; Hf 0.38 1.91 2.16; Hf -1.90 -0.37 2.17; Hf -1.80 -0.43 -2.35; Hf 0.39 1.90 -2.37; Hf -1.93 -2.65 -0.14; Hf 2.66 1.92 -0.11; Hf 2.61 -0.41 2.10; N -1.89 1.91 2.14; Hf 0.38 -2.63 2.21"}, "path": {"about": "Energies here are r²SCAN's with the quicker settings, over form A, which is the lowest with the final ones. These hops can be repeated without end, and each round advances the guest by 1.6 Å along [1 0 1] on average.", "forms": {"A": {"energy, eV": 0.0, "form": "The guest lies off the sites, 1.6 Å from the nearest. Empty sites: Hf (1.6 Å from the guest), Hf (1.6 Å from the guest)."}}, "hops": [{"from": "A", "to": "A", "in which": "an atom of Hf moves 3.19 Å and the guest moves 1.6 Å", "top, eV": 4.28}]}, "run_times": ["r²SCAN relaxation of the perfect supercell, in our DFT code (128 atoms): 129 s on 16 vCPUs (AMD EPYC).", "r²SCAN single points at the full cutoff, on the fine mesh with a search for lower electronic states, and on the coarse mesh, in our DFT code (128 atoms): 49 s on one H100.", "single points in PBEsol, RPBE, optB86b-vdW, in our DFT code, 4 runs (127 to 128 atoms): 206 to 821 s each on 8 vCPUs (AMD EPYC, Intel Xeon).", "relaxations of a reference crystal or molecule in each functional, in our DFT code, 8 runs (1 to 2 atoms): 8 to 22 s each on 8 vCPUs (AMD EPYC, Intel Xeon).", "a search for forms and paths with the learned potential PET-OMat-S 1.0, which only proposes structures (127 atoms): 1,211 s on 8 vCPUs (AMD EPYC).", "a stretch of the search for the lowest path, which is many r²SCAN relaxations and elastic bands, in our DFT code, 3 runs (127 atoms): 4 to 3,080 s each on 16 vCPUs (AMD EPYC, Intel Xeon).", "r²SCAN single points at the full cutoff, on the fine mesh with a search for lower electronic states, and on the coarse mesh, in our DFT code, 4 runs (127 to 128 atoms): 724 to 940 s each on 32 vCPUs (Intel Xeon).", "a search for single sites' forms with the learned potential PET-OMat-S 1.0, which only proposes structures, 2 runs (127 to 128 atoms): 59 to 274 s each on 4 vCPUs (Intel Xeon).", "r²SCAN relaxations of one site, in our DFT code, 2 runs (127 to 128 atoms): 121 to 236 s each on 8 vCPUs (AMD EPYC)."]}